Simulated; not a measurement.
{"formula": "BaP3", "space_group": "C2/m", "property": "lattice thermal conductivity", "of": {"temperature_K": 600}, "method": {"name": "the phonons' Boltzmann equation with three-phonon, four-phonon and isotope scattering, and wave-like tunnelling between branches, on forces from r²SCAN+rVV10", "program": "The DFT code, phono3py 4.13 and FourPhonon 1.3, with our own scripts for the force constants", "known_error": "In our test of r²SCAN near 300 K on 44 crystals that are bonded in three dimensions, it lay typically 13% above single crystals' measured values and 50% above polycrystals', and one in ten was off by a factor of 2."}, "notes": ["The conductivity is a mean over directions, for the perfect lattice as it is at 0 K, whether or not that survives to this temperature.", "The force constants were fitted to the forces in 178 randomly displaced supercells, with Born charges found by perturbation theory with r²SCAN.", "The strongest bonds set the cubic forces' share, which says little of a loosely held atom.", "The carriers' medians are weighted by the heat that each mode carries, and that of the free path needn't be the product of the other two. These medians follow whichever modes still carry the heat, so more scattering can raise them.", "Branches are counted from the lowest at each wavevector.", "The phonons' mesh has 1,350 wavevectors, and a listed mode's share of the heat is that of all its equivalent wavevectors together. The modes nearest Γ also stand for the longer waves that the mesh misses, so their shares, and those of the lowest frequencies, depend on the mesh.", "Tunnelling between branches is in the conductivity, and is left out of the shares of the heat and of the medians.", "The grains' walls are taken to scatter every phonon. The values by axis within one grain have the bulk crystal's tunnelling.", "An element's sites are numbered in the order in which the structure lists them.", "Wavevectors q are in the reciprocal axes of the conventional cell."], "caution": "The crystal's structure or ground state is in some doubt; see the notes after the results.", "values": {"conductivity_W_per_m_K": 1.4, "conductivity_by_axis_W_per_m_K": {"a": 1.4, "b": 1.3, "c": 1.7}, "principal_conductivities_W_per_m_K": [1.2, 1.3, 1.7], "isotopically_pure_conductivity_W_per_m_K": 1.4, "conductivity_in_100_nm_grains_W_per_m_K": 1.1, "conductivity_by_axis_within_one_100_nm_grain_W_per_m_K": {"a": 1.0, "b": 0.94, "c": 1.3}, "frequency_below_which_heat_is_carried_in_100_nm_grains_cm-1": {"50%": 49, "90%": 110}, "percent_of_heat_by_the_lowest_three_branches_in_100_nm_grains": 77, "lattice_thermal_diffusivity_mm2_per_s": 0.85, "isochoric_heat_capacity_MJ_per_m3_K": 1.63, "heat_carriers": {"median_free_path_nm": 19, "median_speed_km_per_s": 2.4, "median_lifetime_ps": 7.1, "percent_of_heat_capacity_that_carries_half_the_heat": 0.67}, "frequency_below_which_heat_is_carried_cm-1": {"50%": 41, "90%": 95}, "percent_of_heat_by_frequency_cm-1": {"0 to 20": 12, "20 to 40": 36, "40 to 60": 25, "60 to 80": 11, "80 to 100": 7, "100 to 120": 2, "120 to 140": 2, "over 140": 5}, "percent_of_heat_by_branch": {"1": 29, "2": 21, "3": 32, "4": 2, "5": 3, "6": 4, "7 to 24": 9}, "modes_that_carry_the_most_heat": [{"branch": 3, "at": "q = (0, 1/9, 0)", "equivalent_wavevectors": 2, "frequency_cm-1": 22, "speed_km_per_s": 4.5, "lifetime_ps": 48, "percent_of_heat": 3.9}, {"branch": 3, "at": "q = (1/5, 0, −1/15)", "equivalent_wavevectors": 2, "frequency_cm-1": 31, "speed_km_per_s": 4.8, "lifetime_ps": 28, "percent_of_heat": 3.1}, {"branch": 3, "at": "q = (1/5, 0, 0)", "equivalent_wavevectors": 2, "frequency_cm-1": 26, "speed_km_per_s": 4.2, "lifetime_ps": 32, "percent_of_heat": 2.7}, {"branch": 3, "at": "q = (1/5, 1/9, 0)", "equivalent_wavevectors": 4, "frequency_cm-1": 34, "speed_km_per_s": 4.3, "lifetime_ps": 14, "percent_of_heat": 2.0}, {"branch": 3, "at": "q = (0, 0, 1/15)", "equivalent_wavevectors": 2, "frequency_cm-1": 24, "speed_km_per_s": 4.6, "lifetime_ps": 22, "percent_of_heat": 1.9}, {"branch": 1, "at": "q = (0, 0, 1/15)", "equivalent_wavevectors": 2, "frequency_cm-1": 13, "speed_km_per_s": 2.8, "lifetime_ps": 53, "percent_of_heat": 1.7}, {"branch": 3, "at": "q = (1/5, 1/9, −1/15)", "equivalent_wavevectors": 4, "frequency_cm-1": 38, "speed_km_per_s": 4.6, "lifetime_ps": 11, "percent_of_heat": 1.7}, {"branch": 1, "at": "q = (0, 1/9, 1/15)", "equivalent_wavevectors": 4, "frequency_cm-1": 16, "speed_km_per_s": 2.3, "lifetime_ps": 44, "percent_of_heat": 1.7}], "heat_capacity_weighted_anharmonic_linewidth_percent_of_frequency": 3.7, "cubic_forces_at_classical_thermal_displacements_percent_of_harmonic": 25, "four_phonon_percent_of_heat_carrying_phonons_scattering": 9, "tunnelling_percent_of_conductivity": 8}, "structure": {"cell": {"a": 11.673, "b": 7.664, "c": 4.764, "beta": 112.63}, "sites": [["Ba", "4i", 0.1729, 0, 0.3139], ["P", "4i", 0.4079, 0, 0.0194], ["P", "8j", 0.0839, 0.2669, 0.7095]], "relaxed_in": "r²SCAN+rVV10", "starting_structure": "a calculated one from the Materials Project"}, "ground_state": {"method": "r²SCAN+rVV10", "program": "dft", "energy_above_hull_meV_per_atom": 0, "magnetic_order": "none"}, "notes_on_the_results": {"notes": ["The direction of the lowest principal value lies 12° from the normal to b and c.", "The conductivity would be 11% higher without four-phonon scattering, and unchanged in the relaxation-time approximation.", "Our own correction for the longest sound waves, which phono3py's mesh samples poorly, gives 12% of the conductivity.", "Tunnelling isn't calculated again for the mean values without four-phonon scattering, with one isotope of each element and in grains, but is held at 0.11 W/(m K).", "By the fitted force constants, the lowest optical mode at Γ is 69 cm⁻¹, with 60% of its kinetic energy on Ba and 40% on P (36% on P2); and the lowest mode of the waves that double the cell, at q = (1, 0, 1/2), is 38 cm⁻¹, with 63% of its kinetic energy on Ba and 37% on P (28% on P2). Under 40 cm⁻¹ the fit can be off by tens of cm⁻¹, and can hide a weak instability.", "A separate calculation of its harmonic spectrum, by frozen waves, found no imaginary mode at its own wavevectors.", "The remaining notes are on the crystal's structure and ground state.", "At its size, the gap in r²SCAN+rVV10 is typically 20 to 40% too narrow, by our tests, and can be under half the real one."]}, "run_times": {"this_property": ["Drawing of randomly displaced supercells: 2 s on 4 vCPUs (AMD EPYC).", "r²SCAN+rVV10 single point, 146 runs: from 5 s (32 atoms, 9 k-points) to 21 s (24 atoms, 36 k-points) on 16 vCPUs, summing to 23 min.", "r²SCAN+rVV10 single point, 36 runs (24 atoms, 12 k-points): 11 to 17 s each on 4 vCPUs (AMD EPYC), summing to 8.3 min.", "r²SCAN DFPT permittivity and Born charges with their ground state (8 atoms, 120 k-points, further k-points of its own for the field's response): 22 s on 16 vCPUs (AMD EPYC).", "phono3py and FourPhonon, phonon Boltzmann transport with three-phonon scattering and randomly sampled four-phonon processes, after a fit of force constants to given forces (8 atoms, 1,350 three-phonon q-points): 5.4 min on 16 vCPUs (AMD EPYC).", "Together these used 8.2 vCPU-hours."]}}